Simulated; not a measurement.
{"formula": "CdZnSe2", "space_group": "Pmn2_1", "property": "second-order optical susceptibility", "method": {"name": "r²SCAN perturbation theory to third order, for the electrons at low frequency with the ions held, on the structure from r²SCAN+rVV10", "program": "The DFT code, with our own scripts for the figures over directions", "known_error": "In our tests on CdTe, ZnGeP₂, GaAs and ZnO, whose gaps in r²SCAN are under 1.5 eV, the largest entries were 1.2, 1.2, 1.35 and 3.2 times those measured with infrared light (ZnO's by Zu et al., arXiv:2304.14532), and a smaller entry was far rougher."}, "notes": ["The response has local fields but no excitons, and keeps r²SCAN's own gap, which is about 1.4 eV on its k-mesh, though a mesh can miss the band edges.", "d is half of χ⁽²⁾, in Voigt's notation with x, y and z along a, b and c. Symmetry, and Kleinman's at low frequency, gives the entries that aren't listed, and all change sign in the inverted crystal.", "A powder's d is Kurtz and Perry's root mean square over orientations, which ignores phase matching. The largest d is a size, without its sign.", "Miller's ratio is the powder's d over the cube of the mean linear susceptibility.", "The remaining notes are on the crystal's structure and ground state.", "The gap in r²SCAN+rVV10 is typically 20 to 30% too narrow, by our tests."], "structure": {"cell": {"a": 4.119, "b": 7.26, "c": 6.751}, "sites": [["Cd", "2a", 0, 0.0935, 0], ["Zn", "2a", 0, 0.4228, 0.4973], ["Se", "2a", 0, 0.1042, 0.6106], ["Se", "2a", 0, 0.4351, 0.1325]], "relaxed_in": "r²SCAN+rVV10", "starting_structure": "a calculated one from the Alexandria database"}, "values": {"powder_d_pm_per_V": 13.4, "largest_d_with_pump_and_harmonic_polarised_alike_pm_per_V": 27.2, "light_polarised_for_that_d": "along c", "d_pm_per_V": {"d33": -27.2, "d32": 11.3, "d31": 11.1}, "refractive_indices_for_light_polarised": {"along a": 2.51, "along b": 2.539, "along c": 2.528}, "miller_ratio_pm_per_V": 0.086}, "ground_state": {"method": "r²SCAN+rVV10", "program": "dft", "energy_above_hull_meV_per_atom": 17, "magnetic_order": "none"}, "notes_on_the_results": {"notes": ["The remaining notes are on the crystal's structure and ground state.", "Another structure of this formula, one built by analogy in space group I-42d, lies 13 meV per atom below the crystal."]}, "run_times": {"this_property": ["r²SCAN DFPT Raman tensors and χ⁽²⁾ with their ground state (8 atoms, 96 k-points, 539-point k-mesh for the density and further k-points of its own for the field's response): 6.3 min on 16 vCPUs (AMD EPYC)."]}}